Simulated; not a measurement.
{"title": "Li dissolved in Ni₂Al₃", "series": ["Guests in Ni₂Al₃, on the Al site", "Guests in Ni₂Al₃, on the Ni site", "Li in intermetallic compounds, on a host atom's site"], "method": "Plane-wave PAW DFT in our DFT code, in a neutral periodic cell of the ideal crystal, of fixed size, at 0 K, with no zero-point energy or spin–orbit coupling. The learned potential PET-MAD-S 1.6 proposed starting structures, and gives none of the values. r²SCAN relaxed them with quicker settings: a 2×2×2 k-mesh, a smearing of 0.2 eV, coarser grids, larger cores for a host's late metals, and plane waves that fade out around 390 eV. r²SCAN's energies are single points at those structures, on a 6×6×6 mesh (interpolated from a coarser one) with that cutoff at 510 eV and a search for lower electronic and magnetic states, and are extrapolated from a smearing of 0.1 eV to none. PBEsol, RPBE and optB86b-vdW gave single points on the coarse mesh, with spin only where r²SCAN has moments and with those structures stretched to each one's own lattice, and take r²SCAN's correction for the mesh.", "definitions": "A solution energy is that of putting one guest atom in the crystal, and is positive where that costs energy. The guest comes from body-centred cubic Li. A removed host atom goes to a reservoir at either of two limits. Each is where the host meets that pure element (face-centred cubic Ni; face-centred cubic Al) or, if that comes first, where the other element's vacancies cost nothing. Each method has its own limits, which are named as in r²SCAN. These are outer bounds, which ignore antisites, the host's other compounds and any that the guest would form. A relaxation volume is by how much the defect would swell the crystal at a fixed shape (which the bulk modulus also assumes), from the cell's pressure. The strain energy is roughly what that swelling would take off the solution energy, and hasn't been taken off. A route's highest saddle includes the making of any vacancy, and so is its activation energy in equilibrium, along its easiest direction. Routes and sites that aren't listed aren't compared, and may be lower.", "known_errors": "These solution energies haven't been checked against measurements. In compounds, activation energies were on average 51% off the measured ones, and 9 of 10 were too high. That misses our mark for the values. In tests, a final mesh 1.6 times as dense moved 9 solution energies by 0.03 eV on average (0.9% of their size, and 0.06 eV at most). Cells of twice the size moved 15 solution energies by 0.05 eV on average (1.4% of their size, and 0.19 eV at most). VASP in our DFT code's place moved 9 solution energies by 0.01 eV on average (0.3% of their size, and 0.03 eV at most).", "doubts": ["Some of these results are doubtful; see the notes after them."], "host": {"name": "Ni₂Al₃", "structure": "Ni₂Al₃ type", "space_group": "P-3m1 (164)", "r²SCAN lattice constants, Å": [4.005, 4.005, 4.869], "r²SCAN bulk modulus, GPa": 145, "supercell": "90 sites, at least 11.96 Å from their images", "formation energy, eV per atom": {"r²SCAN": -0.64, "PBEsol": -0.62, "RPBE": -0.6, "optB86b-vdW": -0.62}, "r²SCAN mean Bader charges, e": {"Ni": -2.75, "Al": 1.83}, "r²SCAN chemical potentials, in eV from the pure elements'": {"Ni-rich": {"Ni": 0.0, "Al": -1.06}, "Al-rich": {"Ni": -1.6, "Al": 0.0}}}, "sites": {"on the Ni site": {"solution energy, eV": {"against pure Ni": {"r²SCAN": 1.67, "PBEsol": 1.61, "RPBE": 1.53, "optB86b-vdW": 1.56}, "Ni-rich": {"r²SCAN": 1.67, "PBEsol": 1.61, "RPBE": 1.53, "optB86b-vdW": 1.56}, "Al-rich": {"r²SCAN": 0.08, "PBEsol": 0.06, "RPBE": 0.04, "optB86b-vdW": 0.01}}, "agreement": "r²SCAN, PBEsol, RPBE and optB86b-vdW put its value against pure Ni from 1.53 to 1.67 eV, a spread of 8% of r²SCAN's value.", "in r²SCAN": {"guest's nearest atoms' distances, Å": {"Al": [2.41, 2.48, 2.48, 2.48, 2.55, 2.63, 2.63, 2.63], "Ni": [2.67, 2.67, 2.67]}, "guest's Bader charge, e": 0.79, "guest's Bader volume, Å³": 2.8, "guest's moment, μB": 0.0, "relaxation volume, Å³": 4.2, "those distances in the perfect crystal, Å": {"Al": [2.42, 2.42, 2.42, 2.42, 2.44, 2.52, 2.52, 2.52], "Ni": [2.72, 2.72, 2.72]}, "guest's distance from the site, Å": 0.06, "largest move of a host atom, Å": 0.11, "strain energy of the fixed cell, eV": 0.01, "atoms around the guest (x y z from it, Å)": "Al 0.00 0.00 -2.41; Al 0.00 -2.36 -0.76; Al -2.04 1.18 -0.76; Al 2.04 1.18 -0.76; Al 0.00 0.00 2.55; Al -2.08 -1.20 1.08; Al 2.08 -1.20 1.08; Al 0.00 2.40 1.08; Ni -1.99 -1.15 -1.35; Ni 1.99 -1.15 -1.35; Ni 0.00 2.30 -1.35"}}, "on the Al site": {"solution energy, eV": {"against pure Al": {"r²SCAN": 1.5, "PBEsol": 1.39, "RPBE": 1.26, "optB86b-vdW": 1.29}, "Ni-rich": {"r²SCAN": 0.44, "PBEsol": 0.35, "RPBE": 0.27, "optB86b-vdW": 0.26}, "Al-rich": {"r²SCAN": 1.5, "PBEsol": 1.39, "RPBE": 1.26, "optB86b-vdW": 1.29}}, "agreement": "r²SCAN, PBEsol, RPBE and optB86b-vdW put its value against pure Al from 1.26 to 1.50 eV, a spread of 16% of r²SCAN's value.", "in r²SCAN": {"guest's nearest atoms' distances, Å": {"Ni": [2.44, 2.53, 2.58, 2.58, 2.58], "Al": [2.67, 2.67, 2.67, 2.82, 2.82, 2.82]}, "guest's Bader charge, e": 0.83, "guest's Bader volume, Å³": 3.1, "guest's moment, μB": 0.0, "relaxation volume, Å³": 0.2, "those distances in the perfect crystal, Å": {"Ni": [2.42, 2.44, 2.52, 2.52, 2.52], "Al": [2.73, 2.73, 2.73, 2.88, 2.88, 2.88]}, "guest's distance from the site, Å": 0.0, "largest move of a host atom, Å": 0.08, "strain energy of the fixed cell, eV": 0.0, "atoms around the guest (x y z from it, Å)": "Ni 0.00 0.00 -2.44; Ni 0.00 0.00 2.53; Ni 2.05 1.18 -1.03; Ni -2.05 1.18 -1.03; Ni 0.00 -2.37 -1.03; Al -1.95 1.13 1.43; Al 1.95 1.13 1.43; Al 0.00 -2.26 1.43; Al 0.00 2.28 -1.66; Al -1.98 -1.14 -1.66; Al 1.98 -1.14 -1.66", "each Wyckoff site's energy over the lowest, with the quicker settings, eV": [["1a", 0.05], ["2d", 0.0]]}}}, "compared": {"Ni-rich": {"lowest of these sites": {"r²SCAN": "Al site", "PBEsol": "Al site", "RPBE": "Al site", "optB86b-vdW": "Al site"}, "each route's highest saddle over the guest on its lowest site, eV": {"by Ni vacancies": {"r²SCAN": 5.94, "PBEsol": 5.74, "RPBE": 5.44, "optB86b-vdW": 5.59}, "by Al vacancies": {"r²SCAN": 2.98, "PBEsol": 2.75, "RPBE": 2.47, "optB86b-vdW": 2.57}}, "lowest of these routes": {"r²SCAN": "by Al vacancies", "PBEsol": "by Al vacancies", "RPBE": "by Al vacancies", "optB86b-vdW": "by Al vacancies"}}, "Al-rich": {"lowest of these sites": {"r²SCAN": "Ni site", "PBEsol": "Ni site", "RPBE": "Ni site", "optB86b-vdW": "Ni site"}, "each route's highest saddle over the guest on its lowest site, eV": {"by Ni vacancies": {"r²SCAN": 3.11, "PBEsol": 2.93, "RPBE": 2.68, "optB86b-vdW": 2.75}, "by Al vacancies": {"r²SCAN": 5.47, "PBEsol": 5.11, "RPBE": 4.68, "optB86b-vdW": 4.87}}, "lowest of these routes": {"r²SCAN": "by Ni vacancies", "PBEsol": "by Ni vacancies", "RPBE": "by Ni vacancies", "optB86b-vdW": "by Ni vacancies"}}}, "notes_on_the_results": {"doubts": ["The route by Ni vacancies has doubts, which its own record lists.", "The route by Al vacancies has doubts, which its own record lists."]}, "run_times": ["r²SCAN relaxation of the perfect supercell, in our DFT code (90 atoms): 26 s on 16 vCPUs (AMD EPYC).", "r²SCAN single points at the full cutoff, on the fine mesh with a search for lower electronic states, and on the coarse mesh, in our DFT code, 3 runs (90 atoms): 25 to 27 s each on one H100.", "single points in PBEsol, RPBE, optB86b-vdW, in our DFT code, 3 runs (90 atoms): 9 to 10 s each on one H100.", "relaxations of a reference crystal or molecule in each functional, in our DFT code, 8 runs (1 to 5 atoms): 4 to 34 s each on 8 vCPUs (AMD EPYC, Intel Xeon).", "a search for single sites' forms with the learned potential PET-MAD-S 1.6, which only proposes structures, 2 runs (90 atoms): 61 to 133 s each on 4 vCPUs (AMD EPYC).", "r²SCAN relaxations of one site, in our DFT code, 2 runs (90 atoms): 43 to 67 s each on 8 vCPUs (AMD EPYC 9755, Intel Xeon 6975P-C)."]}